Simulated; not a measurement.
{"formula": "InAsSe3", "space_group": "Cmc2_1", "property": "point defect", "of": {"defect": "In vacancy"}, "method": {"name": "r²SCAN+rVV10 supercell at one k-point, searched from several starting structures in PBEsol, corrected for its size, and set against HSE06's band edges", "program": "VASP 6.6.1, with our DFT code for the band edges and the permittivity, and pydefect 0.10.1 for the correction"}, "notes": ["Charges from +3 to −3 were calculated, in a supercell of 50 atoms whose images lie 10.1 Å apart. There, at one mean-value k-point, away from Γ, VASP relaxed 38 defect structures with PBEsol, and then, with r²SCAN+rVV10, the best at each charge that the defect held. A relaxation stops, often at its first step in the second functional, once it is predicted to gain under 4 meV more in the first or 8 meV in the second, and that gain is counted. One that runs out of steps may have up to 50 meV left. The size correction (after Kumagai and Oba) uses a static permittivity of 11 to 65 by axis."], "caution": "Some of these results are doubtful; see the notes after them.", "values": {"host_band_gap_eV": 1.22, "stable_charges": [3, 1, -3], "further_charges_may_be_stable": true, "transition_levels": [{"charges": "+3/+1", "above_valence_band_eV": 0.08, "below_conduction_band_eV": 1.14}, {"charges": "+1/-3", "above_valence_band_eV": 0.4, "below_conduction_band_eV": 0.83}], "formation_energy_with_fermi_level_at_valence_band_top_eV": {"+3": 0.69, "+1": 0.85, "-1": 1.95, "-3": 2.43}, "formation_energy_with_fermi_level_in_mid_gap_eV": 0.6, "growth_for_these_energies": {"favours_the_defect": "most", "chemical_potentials_from_elements_at_0_K_eV": {"In": -1.69}, "in_equilibrium_with": ["elemental Se", "solid In₂Se₃ (structure by analogy)"]}, "opposite_growth": {"chemical_potentials_from_elements_at_0_K_eV": {"In": -1.34}, "in_equilibrium_with": ["elemental As", "solid As₂Se₃ from the Materials Project", "solid In₂Se₃ (structure by analogy)"], "adds_to_formation_energy_eV": 0.34}}, "structure": {"cell": {"a": 3.855, "b": 19.414, "c": 6.598}, "sites": [["In", "4a", 0, 0.162, 0], ["As", "4a", 0, 0.3522, 0.0001], ["Se", "4a", 0, 0.0791, 0.3424], ["Se", "4a", 0, 0.2502, 0.6535], ["Se", "4a", 0, 0.4164, 0.3236]], "relaxed_in": "r²SCAN+rVV10", "starting_structure": "a calculated one from the Alexandria database"}, "ground_state": {"method": "r²SCAN+rVV10", "program": "our DFT code", "energy_above_hull_meV_per_atom": 4, "magnetic_order": "none"}, "notes_on_the_results": {"notes": ["Aligned by the mean electrostatic potential, HSE06's valence-band top lies 0.13 eV below r²SCAN+rVV10's, and its conduction-band bottom 0.14 eV above r²SCAN+rVV10's, whose gap is 0.95 eV with the supercell's settings. Unless it is said below, a deep level stays put while those edges move, so its depth changes by that edge's shift.", "The level (+3/+1) takes more than one electron at once, and there the charge +2 lies at most 0.08 eV higher (which is what a free hole adds to the charge of +1), so the size of any negative U isn't known. The level (+1/−3) is where those two charges cross, but the charge 0 may be stable between them, since its hole might trap itself in so polar a crystal, and no distortion that would trap it was calculated. The charge of +1 may not be stable at all, since the state at a charge of 0 may lie lower.", "At a charge of −3, its 6 nearest Se (at first 2.72 to 2.86 Å away) move by under 0.05 Å on average. At a charge of +1, one Se atom nearby moves 2.5 Å, into the empty site, and then has 2 Se at 2.35 to 2.41 Å. At a charge of +3, one Se atom nearby moves 3.0 Å, into the empty site, and then has 4 Se at 2.43 to 2.80 Å.", "At a charge of −1 it or the atoms near it can rearrange, but the best such structure that was found misses being stable by 0.30 eV where it comes nearest: one Se atom nearby moves 1.0 Å towards the site, and then has 1 Se at 2.39 Å and 1 As at 2.51 Å, while one other Se atom moves 0.6 Å.", "These energies put the crystal 4 meV per atom above its competing phases of other formulas, which is within the functional's error, so it is taken as level with them, which narrows the chemical potentials' range or fixes them.", "At a charge of −1 or above, the vacancy's holes can bond the anions around it in many ways. So further starting structures brought those anions together, or moved one towards the empty site. The most promising new structures, if any, were also relaxed in r²SCAN+rVV10, and count where it finds them clearly lower. A still lower one isn't ruled out. That near the valence-band top, and at so high a charge, (+3/+1) may not lie in the gap at all, given the error of the correction for the cell's size.", "These further numbers aren't settled. By r²SCAN+rVV10's own states, at +3, +2, +1, 0, −1 and −3, without the trapped one, (0/−1) lies 0.09 eV inside the valence band, and (+1/−3) lies 0.40 eV above the valence-band top. The distortion that traps the hole costs 0.53 eV, so that its light would peak at 0.60 eV.", "With the Fermi level at the valence-band top, the formation energy is 2.34 eV at a charge of −2. By these runs that charge is never stable.", "With the Fermi level less than 0.41 eV below the conduction-band bottom its energy is below zero, so it would form until it had pushed the Fermi level back.", "The level (+3/+1) lies inside r²SCAN's own valence band, and would leave the gap if it moved with that edge to HSE06's. At a charge of +3 it has in effect become Se on In's site beside a vacancy of Se. No barrier to that change was calculated, so a plain vacancy may persist, with other levels. Only the nearest neighbours are listed, so longer bonds may be left out.", "The remaining notes are on the crystal's structure and ground state.", "The crystal's relaxation moved far from the starting structure.", "At its size, the gap in r²SCAN+rVV10 is typically 20 to 40% too narrow, by our tests, and can be under half the real one."], "on_the_method": {"known_error": "This sort of defect wasn't checked systematically, but donors' levels deeper than 0.1 eV were 0.4 eV from measured ones on average, and anion vacancies' 0.6 eV; formation energies were 0.5 eV off for Schottky and Frenkel pairs, nearly all in halides, and a like calculation of neutral oxygen vacancies was 0.8 eV off."}}, "run_times": {"this_property": ["Our DFT code, r²SCAN single point, 2 runs (10 atoms): 11 s (36 k-points) and 25 s (144 k-points) on 4 vCPUs (AMD EPYC).", "Our DFT code, r²SCAN single point with band energies, 3 runs (10 atoms, 36 k-points): from 12 s (bands at 35 k-points) to 18 s (bands at 66 k-points) on 4 vCPUs (AMD EPYC), summing to 42 s.", "Our DFT code, HSE06 single point with band energies (10 atoms, 80 k-points, bands at 6 k-points): 5.1 min on 16 vCPUs (Intel Xeon).", "Our DFT code, r²SCAN single point with band energies (10 atoms, 135 k-points, bands at 4 k-points): 14 s on 4 vCPUs (Intel Xeon).", "Our DFT code, r²SCAN DFPT Γ-point phonons, permittivity and Born charges with their ground state (10 atoms, 135 k-points, 600-point k-mesh for the density and further k-points of its own for the field's response): 2.2 min on 16 vCPUs (Intel Xeon).", "pydefect, finite-size charge corrections, 50 runs: 2 to 4 s each on 4 vCPUs (AMD EPYC), summing to 1.9 min.", "Its runs, timed or not, include those on the perfect crystal, and any on an element, but not those behind its hull of competing phases."]}}